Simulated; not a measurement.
{"fragment": "SiF3", "formula": "SiF3", "covered_by": "Cl*, 8 in the cell, or 5.1 a nm²", "face": "IrSi(011)", "about": "Part of a network of reactions for the thermal atomic layer deposition of IrSi on itself. The slab was cut from the crystal at rev-vdW-DF2's lattice (a = 5.556, b = 3.295, c = 6.265 Å), and is 7.4 Å thick, with its lowest 50% of atoms held and Si outermost. In rev-vdW-DF2 it had the lowest surface energy, by only 1 to 3%, of 38 endings of 9 low-index faces that aren't polar, each in its smallest cell, at chemical potentials midway between those of the film's equilibria with its two neighbouring solids. In rev-vdW-DF2's tests of this slab with Cl, CO and an adatom, a finer k-mesh than the energies' moved an energy of adsorption by up to 0.03 eV (1.6%), and more held layers by 0.07 eV (4.1%), where the percentages are of those energies' mean size.", "method": "Plane-wave PAW DFT in our DFT code. rev-vdW-DF2 made the structures and vibrations, from starts that learned potentials proposed, and r²SCAN+rVV10, optB88-vdW and RPBE are single points on those structures. optB88-vdW is close kin to rev-vdW-DF2, so their agreement shows little. RPBE has no dispersion, so it binds large fragments too weakly, to the slab and to each other. A star marks what is adsorbed. Energies are electronic, with no zero-point energy unless they say so. PET-MAD ran with D3 dispersion. The slab is Ir48Si48, with its lowest 48 atoms held, in a cell of 1.57 nm² by 22.5 Å, with a dipole correction. Its k-mesh is 2×2 shifted for structures and 2×2 shifted for energies, which are extrapolated from a Gaussian smearing of 0.2 eV. Each energy had a search for lower electronic states. rev-vdW-DF2's also tested for a magnet, and the other methods have spin only where it found one. In a bond or a structure the slab's atoms are marked (s) and the layer's (l), and z is from the slab's highest atom under the layer alone. Atoms count as bonded within 1.22 times the sum of their covalent radii plus 0.1 Å, and hollows of different stacking aren't told apart. Wavenumbers are with the slab held still, so by the reduced mass the stretch of a bond to one of its atoms is too low, by up to about half where that atom is much the lighter. The layer is held still too, so the stretch of a heavy atom's bond to one of its light atoms can be several times too low. The layer's copies are spectators, and whatever the equation names is added to them. Every structure has that same count, which stay whole on the slab but are arranged anew, and its energy is taken against the layer alone, as its own search arranged it, which needn't be the lowest way. What is added can squeeze the spectators into the rest of a small cell, which can cost more than on a wide face at this coverage. Only a metal atom that is added, bare or in a complex, may bond to spectators, and not if one of its ligands is their like. Any other bond to one counts as another species, and so as another step. Whether such a layer would form, or last at a process's temperature, isn't tested here.", "the_layer_alone_in_rev-vdW-DF2": {"copies_by_their_bonds": {"Cl to 1 Si": 8}}, "known_errors": ["Against 9 binding energies of H, O and small molecules on Ru, Rh and Ir, derived from measurements, the mean absolute error was 0.33 eV (29% of the mean size) in rev-vdW-DF2, 0.49 (43%) in r²SCAN+rVV10, 0.33 (29%) in optB88-vdW and 0.29 (25%) in RPBE. In rev-vdW-DF2, all of them were too strong. RPBE's error is mostly that of NH₃ and two alkanes, which it binds too weakly or not at all. In rev-vdW-DF2, 7 differences between them of over 0.2 eV (0.61 on average) were 25% off, and 100% had the right sign. So rev-vdW-DF2 missed our pass mark (0.2 eV and 25%, with differences under 50% off and 85% right in sign). Trends between faces are barely tested. No measured case had a halogen, a precursor or a large ligand, or was on Mo or a compound.", "That check is of clean faces. Among spectators only two values were checked, water's binding among O on Ru and CO's barrier to burning among O on Rh (with 0.44 of a layer, against the measured 0.5), and the mean absolute error was 0.18 eV (20% of the mean size) in rev-vdW-DF2, 0.33 (37%) in r²SCAN+rVV10, 0.18 (21%) in optB88-vdW and 0.27 (30%) in RPBE. These are too few for a pass.", "A lower arrangement may exist. A fragment that is no step's reactant has seldom had such a start.", "Of 161 random states and tops on covered faces, a search twice as long from another seed found one lower by over 0.1 eV for 29 (18%), by 1.12 eV at most, and only a higher one for 25. It found one for 1 of the 2 that had none.", "In 14 random cases with no spin in the narrower cells, VASP's r²SCAN+rVV10 gave the saddles' heights over their two ends within 0.008 eV of this program's on average (1.0% of their mean size), and 0.04 eV at worst."], "search": "The learned potential PET-MAD relaxed 64 starts, and then 32 changes to the lowest. Some were set aside, as it bonded to a spectator (15 starts); a spectator rose out of contact with the slab (6 starts); it broke up (4 starts). Another learned potential relaxed the lowest again. DFT relaxed 3 of the proposed structures.", "reaction": "3 HF(g) + SiH4(g) → SiF3* + 3.5 H2(g)", "its_energy_eV": {"covered": {"rev-vdW-DF2": -4.48, "r²SCAN+rVV10": -4.96, "optB88-vdW": -4.69, "RPBE": -3.1, "range": "1.86 eV, 43% of their mean size (0.48 eV without RPBE)", "signs": "agree"}, "clean": {"rev-vdW-DF2": -5.07, "r²SCAN+rVV10": -5.56, "optB88-vdW": -5.23, "RPBE": -4.1}}, "rise_from_the_clean_face_eV": {"rev-vdW-DF2": 0.6, "r²SCAN+rVV10": 0.6, "optB88-vdW": 0.54, "RPBE": 1.01, "range": "0.47 eV, 68% of their mean size (0.06 eV without RPBE)", "signs": "agree"}, "in_rev-vdW-DF2": {"bonded": "Si to 1 Ir", "bonded_on_the_clean_face": "Si to 1 Ir", "bonds_to_the_slab_Å": {"Si2–Ir(s)": [2.34]}, "own_bonds_Å": {"F1–Si2": 1.61, "Si2–F3": 1.61, "Si2–F4": 1.59}, "bader_charge_e": 0.26, "bader_charges_e": {"F1": -0.86, "Si2": 2.82, "F3": -0.85, "F4": -0.85}, "work_function_eV": {"the_layer_alone": 6.01, "with_it": 6.16}, "wavenumbers_cm-1": "79 103 118 167 185 195 287 333 431 763 846 880", "to_the_nearest_spectators_Å": ["F4–Cl(l) 2.96", "F1–Cl(l) 2.97", "F3–Cl(l) 3.31"], "structure_Å": "F1 0.00 0.00 1.68; Si2 -0.27 -1.58 1.51; F3 -1.80 -1.85 1.94; F4 0.56 -2.16 2.73; Ir(s) 0.22 -2.25 -0.69; Cl(l) 3.40 -2.12 1.92; Cl(l) -2.59 1.41 2.05; Cl(l) -5.07 -1.31 2.03"}, "run_times": ["a search for a fragment's layers with the learned potential PET-MAD (120 atoms): 4,595 s on 16 vCPUs (AMD EPYC).", "anneals by molecular dynamics, and relaxations with a learned potential, and not DFT (104 atoms): 105 s on one shared H100.", "relaxations with a learned potential, and not DFT, 2 runs (104 to 108 atoms): 1 to 2 s each on one shared H100.", "rev-vdW-DF2 relaxation of a slab in our DFT code, 6 runs (104 to 108 atoms): 71 to 168 s each on 16 vCPUs (AMD EPYC).", "rev-vdW-DF2 single point on a slab in our DFT code, with a search for lower electronic states, 3 runs (104 to 108 atoms): 66 to 343 s each on 16 vCPUs (AMD EPYC, Intel Xeon).", "a search for a fragment's poses with the learned potential PET-MAD (100 atoms): 528 s on 16 vCPUs (AMD EPYC).", "a search for a fragment's poses among spectators with the learned potential PET-MAD (108 atoms): 432 s on 16 vCPUs (AMD EPYC).", "r²SCAN+rVV10 single point on a slab in our DFT code, with a search for lower electronic states, 2 runs (104 to 108 atoms): 205 to 232 s each on 16 vCPUs (AMD EPYC).", "optB88-vdW single point on a slab in our DFT code, with a search for lower electronic states, 2 runs (104 to 108 atoms): 42 to 55 s each on 16 vCPUs (AMD EPYC).", "RPBE single point on a slab in our DFT code, with a search for lower electronic states, 2 runs (104 to 108 atoms): 34 to 42 s each on 16 vCPUs (AMD EPYC, Intel Xeon).", "rev-vdW-DF2 force constants of an adsorbate by finite differences in our DFT code (108 atoms): 563 s on 16 vCPUs (AMD EPYC)."]}